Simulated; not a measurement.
{"formula": "Ba3CaTiWO9", "space_group": "P6_3mc", "property": "Bader charges", "method": {"name": "r²SCAN, with Bader's analysis of the density", "program": "our DFT code", "known_error": "In our tests on over 100 crystals, our DFT code's and VASP's mean charges of an element differed by 0.01 e in the median, and by about 0.3 e at most, in perchlorates, where our DFT code's match a calculation with all the electrons."}, "notes": ["Sites are numbered by element in the order of the structure's list, and are given only where an element's atoms differ by 0.05 e or more.", "A Bader charge is not an oxidation state: in a salt it's usually smaller, and in an alloy it also counts how the atoms share the space.", "Our own script averages the atoms' charges, and gives any maximum of the density on a bond between two like atoms of a non-metal or metalloid to those atoms.", "The values leave out spin–orbit coupling.", "The remaining notes are on the crystal's structure and ground state.", "In a wide-gap oxide of Ti, V, Nb, Ta, Mo or W, the gap in r²SCAN is typically 0 to 15% below the measured edge of absorption, by our tests."], "values": {"mean_charges_e": {"Ba": 1.62, "Ca": 1.58, "Ti": 2.24, "W": 3.09, "O": -1.31}, "charges_of_unlike_sites_e": {"O1": -1.31, "O2": -1.27, "O3": -1.33}, "mean_basin_volumes_Å3": {"Ba": 23.5, "Ca": 10.8, "Ti": 7.0, "W": 8.4, "O": 14.2}}, "structure": {"cell": {"a": 5.927, "c": 14.751}, "sites": [["Ba", "2a", 0, 0, 0], ["Ba", "2b", "1/3", "2/3", 0.1365], ["Ba", "2b", "1/3", "2/3", 0.8444], ["Ca", "2a", 0, 0, 0.2436], ["Ti", "2b", "1/3", "2/3", 0.5977], ["W", "2b", "1/3", "2/3", 0.4038], ["O", "6c", 0.1749, 0.8251, 0.6527], ["O", "6c", 0.1781, 0.8219, 0.3379], ["O", "6c", 0.4817, 0.5183, 0.4902]], "relaxed_in": "r²SCAN", "starting_structure": "a calculated one from the Materials Project"}, "ground_state": {"method": "r²SCAN", "program": "our DFT code", "energy_above_hull_meV_per_atom": 20, "magnetic_order": "none"}, "run_times": {"this_property": ["Our DFT code, r²SCAN single point with Bader charges (30 atoms, 147 k-points): 20 s on 16 vCPUs (AMD EPYC)."]}}